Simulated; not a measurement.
{"material": "amorphous SiO₂/largely crystalline HfO₂ with an oxide layer of 50% Po and 50% Zr", "family": "dipole layers between amorphous silica and largely crystalline hafnia", "design": {"dopant": "Zr", "codopant": "Po", "share": 50}, "added_cations_1e14_per_cm2": {"Po": 3.63, "Zr": 3.63}, "method": "Learned potentials made this structure. NEP89 quenched the two films, and PET-MAD relaxed them, and then, with every mass set to 25 u, melted the middle of the stack at 5000 K, held it at 3200 K for 4.5 ps, cooled it to 1400 K in 9 ps and then to 100 K, and relaxed it. r²SCAN at 500 eV (PAW, Γ point, dipole correction) then relaxed it for up to 12 steps, towards 0.12 eV/Å. Atoms tagged 0 stayed where the potentials put them, and those tagged 2 moved as one body. The undoped stacks' and crystalline oxides' values were calculated beforehand in the DFT code, with the same PAW files. A threshold shift is the vacuum step of a blank, which is the same stack with a layer of HfO₂, less this stack's.", "check_against_measurements": "This method missed its check: for six elements, differences between mean shifts were 0.32 V off, where 0.25 was allowed and predicting no change gives 0.44. That supports a large change's direction, and not its size. The other quantities are unchecked. No measured shift was compared for Po. No measured shift was compared for Zr.", "limits": "There is no silicon channel, gate metal or fixed charge, and the layer was put at the interface by hand. The potentials have no explicit long-range electrostatics. PET-MAD's energies favour large dipoles more than r²SCAN's do, so it probably exaggerates differences between layers. The slab's free faces can set its gap. The melt's height is fixed by an assumed volume for each oxide, which the added thickness mostly repeats.", "note": "This is one small glass. Its step scatters from glass to glass by 0.6 to 1.2 V, depending on the layer, so only the mean of many is a prediction. A state's shares are as the DFT code divides it among the atoms, and another division would give other shares.", "zero_of_the_shifts": "The blank only adds HfO₂ to HfO₂, which should shift nothing, yet its vacuum step lies 0.26 ± 0.05 V from that of the stack with no layer, for an unknown cause. So the zero of these shifts is unsure by about that much, and those from the blank were mostly more negative than the measured ones.", "threshold_shift_of_all_cells_V": {"mean": -0.656, "standard_error": 0.065, "cells": 125, "mean_from_the_stack_with_no_layer": -0.385}, "r2SCAN": {"vacuum_step_hafnia_less_silica_eV": -1.627, "slab_gap_eV": 2.855, "highest_filled_state_shares": {"O": 0.95, "Si": 0.03, "Hf": 0.0, "Po": 0.0, "Zr": 0.01}, "lowest_empty_state_shares": {"O": 0.47, "Si": 0.04, "Hf": 0.0, "Po": 0.49, "Zr": 0.0}, "threshold_shift_V": 0.127, "largest_force_left_eV_per_angstrom": 0.084, "dopants": {"Po": {"effective_coordination_number": 3.37, "oxygen_bond_angstrom": 2.066, "share_of_its_oxygens_on_Si": 0.5, "share_of_its_oxygens_on_Hf": 0.43}, "Zr": {"effective_coordination_number": 5.5, "oxygen_bond_angstrom": 2.089, "share_of_its_oxygens_on_Si": 0.32, "share_of_its_oxygens_on_Hf": 0.58}}, "Si_O_Si_bridges": 41, "oxygens_on_one_Si": 14, "O_O_bonds": 0}, "structure_from_the_learned_potentials": {"cell_angstrom": [10.5, 10.5, 30.0], "elements": "O Si O O O O Si O O O Si O O O Si O O Si O Si O Si O O O Si O Si Si O Si Si O O O O Si O O O O O Si O O O O O Si Si Si Si O O O O O O O O Si O O Si Si Si O O Si O Si O O Hf O Hf Hf Hf Hf O Hf O Hf Hf O O Hf O Hf O Hf O Hf O O Hf O O O Hf O Hf O O O O O O O O O O Hf O O O O O O O O O O O Hf Hf Hf O Hf O O Hf O O O O Hf O Hf O Hf O O O O O O O Po Zr O Po O O Zr O O O O O O Po O O Po Zr O Zr", "tags": "010100001001101001000101011101000010001111011110110101011011111010010011112211221221121212112222111112212221122121222111122212211112121112222121111111111111111111111111", "positions_angstrom": [[2.121, 7.28, 5.456], [5.9, 8.54, 10.129], [10.264, 1.556, 8.19], [4.686, 6.536, 13.355], [2.691, 8.242, 7.945], [8.355, 8.876, 7.01], [4.831, 10.38, 6.339], [0.05, 10.174, 6.23], [6.31, 7.088, 15.286], [6.27, 8.581, 8.578], [0.687, 0.964, 6.967], [9.994, 6.434, 13.534], [1.221, 2.77, 10.293], [10.127, 7.461, 5.827], [1.304, 9.994, 13.574], [0.096, 8.623, 8.242], [5.405, 4.219, 6.605], [6.199, 5.678, 10.156], [1.073, 3.748, 7.795], [0.381, 2.865, 8.95], [3.674, 9.359, 5.761], [6.707, 0.955, 15.447], [3.021, 3.514, 5.932], [7.783, 8.884, 13.609], [0.8, 4.905, 5.472], [5.558, 5.223, 12.902], [7.134, 5.239, 13.17], [5.248, 2.216, 13.204], [0.868, 6.426, 6.039], [6.421, 1.857, 12.174], [1.425, 3.586, 6.22], [3.498, 0.993, 8.562], [4.831, 1.484, 5.865], [4.603, 10.494, 7.932], [6.324, 10.001, 10.749], [6.742, 6.724, 6.848], [9.913, 8.779, 6.78], [4.023, 2.496, 8.164], [3.397, 0.888, 10.182], [0.602, 4.1, 12.688], [8.004, 0.815, 14.514], [8.725, 3.358, 11.812], [6.857, 8.356, 7.092], [5.147, 5.255, 11.299], [0.955, 6.706, 17.523], [9.528, 3.662, 9.32], [7.602, 1.868, 9.945], [1.055, 6.288, 7.658], [0.618, 7.259, 14.315], [8.294, 3.341, 10.285], [1.317, 7.613, 8.548], [8.643, 10.273, 13.437], [0.813, 2.128, 5.817], [1.848, 0.122, 12.168], [2.126, 0.716, 7.709], [3.556, 8.574, 16.067], [2.721, 2.681, 12.164], [6.137, 9.443, 6.096], [5.666, 2.036, 14.783], [1.503, 7.452, 10.14], [3.016, 1.148, 11.75], [2.144, 0.109, 14.814], [2.422, 5.043, 10.944], [5.452, 5.758, 7.219], [7.182, 0.851, 11.14], [3.242, 7.932, 6.427], [4.287, 6.706, 6.612], [4.339, 8.242, 10.538], [4.372, 2.923, 6.621], [5.309, 5.519, 8.825], [1.654, 3.74, 11.561], [7.36, 4.62, 9.997], [4.881, 3.784, 13.31], [4.987, 3.266, 16.772], [2.515, 3.293, 22.524], [4.265, 4.708, 23.009], [2.582, 3.24, 20.451], [0.645, 0.596, 18.791], [4.265, 9.955, 23.023], [6.019, 5.82, 22.729], [4.248, 5.819, 19.242], [9.514, 3.29, 22.528], [0.765, 4.705, 23.009], [2.815, 6.841, 16.582], [0.447, 3.997, 16.934], [2.515, 0.568, 22.727], [5.831, 8.297, 20.519], [4.264, 8.581, 24.495], [6.693, 6.426, 17.084], [7.761, 3.332, 24.482], [2.615, 8.551, 20.228], [10.221, 10.297, 13.722], [9.516, 2.039, 24.111], [2.514, 8.541, 22.539], [4.261, 3.336, 24.48], [0.766, 9.953, 23.023], [9.432, 4.174, 18.841], [6.086, 6.839, 19.065], [8.676, 5.841, 16.82], [9.327, 3.033, 20.432], [4.153, 2.028, 20.433], [7.767, 4.705, 23.013], [0.764, 6.139, 24.54], [7.731, 9.174, 20.711], [4.266, 0.896, 24.54], [6.012, 3.295, 22.525], [6.012, 8.543, 22.54], [0.602, 4.412, 20.927], [5.182, 3.915, 18.673], [0.766, 0.895, 24.541], [0.768, 3.334, 24.48], [2.458, 4.737, 19.075], [2.515, 7.286, 24.119], [4.331, 4.563, 20.946], [7.77, 6.139, 24.543], [9.515, 0.562, 22.732], [6.017, 0.568, 22.729], [9.331, 6.926, 19.243], [7.068, 1.774, 16.807], [9.236, 3.542, 14.954], [0.881, 9.794, 20.774], [9.516, 5.818, 22.725], [9.513, 8.539, 22.538], [4.265, 6.14, 24.539], [3.103, 10.466, 16.662], [7.764, 9.953, 23.025], [6.015, 2.043, 24.11], [7.7, 4.183, 20.98], [5.81, 3.116, 20.421], [9.489, 1.564, 17.615], [5.933, 10.047, 15.624], [2.516, 2.044, 24.109], [7.642, 8.22, 17.288], [2.514, 5.82, 22.724], [1.836, 6.353, 14.892], [4.409, 9.663, 20.73], [9.755, 8.481, 20.386], [7.765, 0.894, 24.545], [9.517, 7.286, 24.119], [0.765, 8.581, 24.495], [6.017, 7.288, 24.12], [4.182, 7.148, 20.832], [7.76, 8.58, 24.496], [4.394, 1.37, 17.095], [1.03, 2.135, 19.941], [8.481, 0.283, 11.912], [2.334, 9.929, 18.519], [9.344, 0.925, 20.054], [2.953, 6.949, 11.524], [8.722, 3.708, 16.857], [10.451, 8.186, 15.472], [1.352, 2.886, 15.6], [9.89, 9.412, 18.501], [1.568, 1.366, 17.055], [9.136, 4.62, 13.282], [7.355, 2.23, 19.464], [6.74, 4.338, 16.539], [4.509, 5.806, 17.065], [1.006, 7.248, 20.423], [6.72, 7.18, 10.574], [3.155, 7.43, 18.605], [5.78, 8.532, 14.127], [1.428, 8.366, 13.334], [3.187, 3.655, 15.977], [7.969, 0.514, 18.511], [0.474, 5.597, 19.15], [4.239, 0.975, 12.832], [9.537, 7.691, 17.174]]}, "structure_after_r2SCAN": {"cell_angstrom": [10.5, 10.5, 30.0], "elements": "O Si O O O O Si O O O Si O O O Si O O Si O Si O Si O O O Si O Si Si O Si Si O O O O Si O O O O O Si O O O O O Si Si Si Si O O O O O O O O Si O O Si Si Si O O Si O Si O O Hf O Hf Hf Hf Hf O Hf O Hf Hf O O Hf O Hf O Hf O Hf O O Hf O O O Hf O Hf O O O O O O O O O O Hf O O O O O O O O O O O Hf Hf Hf O Hf O O Hf O O O O Hf O Hf O Hf O O O O O O O Po Zr O Po O O Zr O O O O O O Po O O Po Zr O Zr", "tags": "010100001001101001000101011101000010001111011110110101011011111010010011112211221221121212112222111112212221122121222111122212211112121112222121111111111111111111111111", "positions_angstrom": [[2.121, 7.28, 5.456], [6.054, 8.333, 10.143], [10.264, 1.556, 8.19], [4.699, 6.164, 13.476], [2.691, 8.242, 7.945], [8.355, 8.876, 7.01], [4.831, 10.38, 6.339], [0.05, 10.174, 6.23], [6.495, 6.603, 15.379], [6.27, 8.581, 8.578], [0.687, 0.964, 6.967], [10.1, 6.004, 13.66], [1.224, 2.714, 10.291], [10.127, 7.461, 5.827], [1.555, 9.472, 13.604], [0.096, 8.623, 8.242], [5.405, 4.219, 6.605], [6.221, 5.463, 10.138], [1.073, 3.748, 7.795], [0.381, 2.865, 8.95], [3.674, 9.359, 5.761], [6.863, 0.465, 15.442], [3.021, 3.514, 5.932], [8.093, 8.389, 13.583], [0.8, 4.905, 5.472], [5.574, 4.91, 12.9], [7.151, 4.993, 13.166], [5.464, 1.844, 13.206], [0.868, 6.426, 6.039], [6.727, 1.468, 12.31], [1.425, 3.586, 6.22], [3.498, 0.993, 8.562], [4.831, 1.484, 5.865], [4.603, 10.494, 7.932], [6.597, 9.697, 10.863], [6.742, 6.724, 6.848], [9.913, 8.779, 6.78], [4.023, 2.496, 8.164], [3.398, 0.766, 10.165], [0.558, 3.584, 12.9], [8.182, 0.288, 14.544], [8.74, 3.2, 11.797], [6.857, 8.356, 7.092], [5.143, 5.13, 11.302], [1.116, 5.952, 17.594], [9.505, 3.623, 9.335], [7.82, 1.556, 10.01], [1.055, 6.288, 7.658], [0.794, 6.741, 14.426], [8.309, 3.118, 10.278], [1.317, 7.613, 8.548], [8.904, 9.811, 13.462], [0.813, 2.128, 5.817], [2.137, -0.429, 12.192], [2.126, 0.716, 7.709], [3.724, 7.924, 16.238], [2.599, 2.236, 12.276], [6.137, 9.443, 6.096], [5.846, 1.605, 14.795], [1.595, 7.28, 10.115], [3.112, 0.802, 11.767], [2.447, -0.492, 14.832], [2.363, 4.815, 11.39], [5.452, 5.758, 7.219], [7.478, 0.525, 11.219], [3.242, 7.932, 6.427], [4.287, 6.706, 6.612], [4.54, 8.057, 10.674], [4.372, 2.923, 6.621], [5.309, 5.519, 8.825], [1.617, 3.408, 11.732], [7.161, 4.202, 9.96], [5.021, 3.39, 13.205], [5.116, 2.707, 16.844], [2.691, 2.432, 22.628], [4.442, 3.846, 23.114], [2.77, 2.448, 20.547], [0.814, -0.137, 18.81], [4.441, 9.093, 23.127], [6.196, 4.958, 22.833], [4.411, 5.057, 19.344], [9.69, 2.428, 22.632], [0.941, 3.844, 23.114], [2.99, 6.174, 16.672], [0.53, 3.298, 16.887], [2.691, -0.294, 22.831], [6.007, 7.527, 20.621], [4.44, 7.72, 24.599], [6.855, 5.811, 17.143], [7.937, 2.471, 24.586], [2.778, 7.78, 20.33], [10.486, 9.838, 13.79], [9.692, 1.178, 24.216], [2.691, 7.68, 22.644], [4.438, 2.474, 24.584], [0.942, 9.092, 23.127], [9.614, 3.396, 18.907], [6.234, 6.124, 19.114], [8.82, 5.192, 16.886], [9.504, 2.275, 20.518], [4.337, 1.248, 20.48], [7.943, 3.844, 23.117], [0.941, 5.278, 24.644], [7.908, 8.4, 20.822], [4.442, 0.035, 24.644], [6.188, 2.434, 22.63], [6.189, 7.681, 22.644], [0.757, 3.602, 21.007], [5.386, 3.202, 18.77], [0.942, 0.034, 24.645], [0.944, 2.472, 24.584], [2.634, 3.953, 19.157], [2.692, 6.425, 24.223], [4.5, 3.77, 21.04], [7.947, 5.278, 24.647], [9.691, -0.299, 22.836], [6.194, -0.294, 22.833], [9.51, 6.159, 19.324], [7.254, 1.172, 16.846], [9.157, 3.005, 14.968], [1.053, 8.973, 20.897], [9.693, 4.956, 22.829], [9.69, 7.678, 22.642], [4.441, 5.279, 24.643], [3.311, 9.827, 16.744], [7.94, 9.092, 23.129], [6.192, 1.182, 24.214], [7.882, 3.391, 21.072], [5.985, 2.333, 20.504], [9.677, 0.772, 17.597], [6.056, 9.553, 15.53], [2.692, 1.182, 24.213], [7.851, 7.586, 17.414], [2.69, 4.958, 22.828], [1.99, 5.802, 14.957], [4.576, 8.87, 20.845], [9.93, 7.696, 20.489], [7.942, 0.033, 24.649], [9.693, 6.424, 24.223], [0.942, 7.719, 24.599], [6.193, 6.427, 24.225], [4.363, 6.362, 20.928], [7.937, 7.718, 24.6], [4.567, 0.783, 17.126], [1.25, 1.334, 20.004], [8.787, -0.064, 11.97], [2.522, 9.231, 18.587], [9.531, 0.196, 20.071], [3.036, 6.74, 11.52], [8.84, 3.043, 16.896], [10.691, 7.66, 15.621], [1.517, 2.191, 15.633], [10.089, 8.651, 18.621], [1.736, 0.682, 17.083], [9.149, 4.242, 13.411], [7.487, 1.415, 19.545], [6.874, 3.739, 16.617], [4.662, 5.067, 17.127], [1.186, 6.451, 20.501], [6.88, 6.928, 10.467], [3.308, 6.672, 18.704], [6.11, 7.988, 14.112], [1.592, 7.826, 13.372], [3.279, 3.039, 16.01], [8.171, -0.213, 18.526], [0.657, 4.83, 19.234], [4.424, 0.689, 12.728], [9.743, 6.998, 17.281]]}, "run_times": ["melt and quench of 2 cells with the learned potential PET-MAD, 64 runs (168 atoms): 2,238 to 5,325 s each on 4 vCPUs (AMD EPYC, Intel Xeon).", "r²SCAN relaxation, 127 runs (168 atoms): 553 to 5,381 s each on 16 vCPUs (AMD EPYC, Intel Xeon).", "HSE06 single point, 4 runs (168 atoms): 785 to 1,457 s each on 16 vCPUs (AMD EPYC, Intel Xeon)."]}